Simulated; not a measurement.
{"formula": "ScVPt2Sn2", "space_group": "Pmn2_1", "property": "piezoelectric response", "method": {"name": "r²SCAN, from the Berry phases and stresses of strained cells, the Born charges and the vibrations at Γ, at 0 K, with those charges from Berry phases, and with the electronic permittivity in PBEsol+U (U = 2.4 eV on V), in its magnetic order and averaged over that order's domains", "program": "dft", "known_error": "In our tests of r²SCAN on three crystals like wurtzite, d₃₃ was 2 to 20% from the measured one, and a soft crystal's coefficients, or those whose electrons' and atoms' parts largely cancel, can be much further off; none of those tests was on a magnet."}, "notes": ["The coefficients are the independent ones of one structural domain, in Voigt's notation, with x along a and y in the plane of a and b. e is for a held strain, and d for a free crystal. Both change sign in the inverted crystal.", "The values leave out spin–orbit coupling.", "The remaining notes are on the crystal's structure and ground state.", "In an intermetallic compound, boride, carbide or silicide of a transition metal, the gap in r²SCAN can be too wide as well as too narrow.", "r²SCAN can choose the wrong magnetic order, or give one to a crystal that really has none."], "caution": "Some of these results are doubtful; see the notes after them.", "structure": {"cell": {"a": 4.424, "b": 8.802, "c": 6.247}, "sites": [["Sc", "2a", 0, 0.1239, 0], ["V", "2a", 0, 0.625, 0.0097], ["Pt", "2a", 0, 0.3842, 0.2646], ["Pt", "2a", 0, 0.8624, 0.2436], ["Sn", "2a", 0, 0.1262, 0.4949], ["Sn", "2a", 0, 0.624, 0.5198]], "relaxed_in": "r²SCAN", "starting_structure": "a calculated one from the Open Quantum Materials Database"}, "values": {"largest_longitudinal_e_C_per_m2": null, "largest_longitudinal_d_pC_per_N": null, "largest_shear_d_pC_per_N": null, "size_of_hydrostatic_d_pC_per_N": null, "largest_longitudinal_g_mV_m_per_N": null, "largest_thickness_coupling_k2_percent": null, "largest_shear_thickness_coupling_k2_percent": null, "largest_clamped_film_e31f_C_per_m2": null, "largest_harvesting_figure_GPa": null, "e_C_per_m2": null, "d_pC_per_N": null}, "ground_state": {"method": "r²SCAN", "program": "dft", "energy_above_hull_meV_per_atom": 0, "magnetic_order": "antiferromagnetic"}, "notes_on_the_results": {"notes": ["Perturbation theory here doesn't take r²SCAN with spin, so the electronic permittivity, on which k² and g rest in part, is PBEsol+U's. HSE06 gave no electronic permittivity. The response to a field didn't converge with the k-points of our usual mesh, and no finer one was run. So PBEsol stood in for HSE06, with a U of 2.4 eV on V. In our tests PBEsol+U's value was 8 to 34% above HSE06's in seven magnets, and 81% in one with a narrow gap, so it doesn't compare well with another crystal's in HSE06.", "The numbers that follow are only as calculated, and are too unsure to count as results. In PBEsol+U the least direct gap is only 0.26 eV, under our limit of 0.3 eV, below which the response to a field may not be converged.", "Piezoelectric stress coefficients, with x along a and y in the plane of a and b: e₁₅ = 0.19, e₂₄ = −0.17, e₃₁ = −0.33, e₃₂ = −0.47 and e₃₃ = −0.29 C/m². Strain coefficients, for a free crystal, as calculated but too unsure to count: d₁₅ = 3.3, d₂₄ = −2.8, d₃₁ = −0.7, d₃₂ = −2.0 and d₃₃ = −0.2 pC/N.", "Elastic constants, with the atoms free and no field: C₁₁ = 200, C₁₂ = 80.8, C₁₃ = 90.7, C₂₂ = 195, C₂₃ = 93.4, C₃₃ = 187, C₄₄ = 61.5, C₅₅ = 58.8 and C₆₆ = 44.7 GPa.", "The longitudinal e is largest in size along (x, y, z) = (0.00, 0.69, 0.72), at −0.39 C/m². Of that, −0.07 comes from the electrons with the atoms held, and −0.32 from the atoms' shifts, to which the vibration at 172 cm⁻¹ (57% Sn and 37% Pt, by kinetic energy) gives −0.30.", "A plate's most nearly longitudinal thickness vibration has a coupling k² of up to 0.1%, with the plate's normal along (x, y, z) = (0.00, 0.70, 0.71). Along it, the static permittivity with the cell held is 60.9, and the stiffness against stretching is 204 GPa. A shear thickness vibration's k² is up to 0.1%, with the normal along a. Its motion is along (x, y, z) = (0.00, 0.00, 1.00), with an e of 0.19 C/m² in size and a stiffness at zero field of 58.8 GPa. The static permittivity along that normal is 56.8.", "In a film that its substrate holds in the plane, the transverse coefficient e₃₁,f, which is the charge on its faces for a stretch in the plane, is up to 0.33 C/m² in size, with the film's normal along c. With that normal, e₃₁,f is −0.33 C/m² for a stretch along (x, y, z) = (0.00, 1.00, 0.00), against −0.19 for one across that. Of the −0.33, −0.12 comes from the electrons with the atoms held, and −0.21 from the atoms' shifts, to which the vibration at 163 cm⁻¹ (61% Sn and 36% Pt, by kinetic energy) gives −0.30. The harvesting figure e₃₁,f²/ε is up to 0.19 GPa, with the normal along (x, y, z) = (0.73, 0.00, 0.69), where e₃₁,f is 0.32 C/m² in size and the film's relative permittivity is 61.3.", "In size, the largest longitudinal d is 1.9 pC/N, along (x, y, z) = (0.00, 0.81, 0.59). The largest voltage coefficient g of a plate with electrodes on its faces, which is d over the free crystal's permittivity, both along its normal, is 3.6 mV m/N, along (x, y, z) = (0.00, 0.83, 0.56). The largest shear coefficient of any cut is 3.3 pC/N in size, with the field along a, and the shear in a plane that contains the field. The hydrostatic coefficient, which is the polarisation that an equal pressure on all sides gives, is 3.0 pC/N in size. For a field along the polar axis, in whichever sense gives the larger result, the least of the three principal strain coefficients is −1.1 pC/N.", "A comparison in PBEsol, with a U of 2.4 eV on V, on the crystal relaxed again, gave no result. In PBEsol+U the gap is only 0.10 eV, under our limit of 0.1 eV, below which the response to a field may not be converged. That relaxation, and any run in PBEsol with phonons or Berry phases, count in this record's times, but not in its values.", "The remaining notes are on the crystal's structure and ground state.", "In its magnetic order, a distortion shifts atoms by up to 0.01 Å, which is averaged out in the structure that is given.", "The ground state's band edges weren't searched for again with spin–orbit coupling, so its gap with that may be too wide."]}, "run_times": {"this_property": ["r²SCAN finite-difference Γ-point phonons with their ground state (24 atoms, 72 k-points, spin-polarised): 61 min on 16 vCPUs (Intel Xeon).", "r²SCAN single point with Berry-phase polarisation, 46 runs (24 atoms, spin-polarised): from 83 s to 5.3 min (both of those: 5×5×5 k-mesh) on 16 vCPUs, summing to 2.7 h.", "HSE06 single point (24 atoms, 16 k-points, spin-polarised): 3.0 min on 16 vCPUs (Intel Xeon).", "HSE06 DFPT permittivity and Born charges with their ground state (24 atoms, 16 k-points, spin-polarised): 6.0 h on 32 vCPUs (Intel Xeon).", "PBEsol+U single point, 6 runs (24 atoms, spin-polarised): from 28 s (16 k-points, light settings) to 55 s (3×3×3 k-mesh) on 4 vCPUs (Intel Xeon), summing to 4.0 min.", "PBEsol+U single point, 3 runs (24 atoms, spin-polarised): from 32 s (72 k-points) to 76 s (128 k-points) on 16 vCPUs (Intel Xeon), summing to 2.5 min.", "PBEsol+U search for the lowest filling of the orbitals, 3 runs (24 atoms, 6 k-points, spin-polarised, light settings): 38 to 92 s each on 4 vCPUs (Intel Xeon), summing to 3.4 min.", "PBEsol+U single point with band energies, 6 runs (24 atoms, 72 k-points, spin-polarised): from 61 s (bands at 35 k-points) to 4.2 min (bands at 102 k-points) on 16 vCPUs, summing to 12 min.", "PBEsol+U DFPT permittivity and Born charges with their ground state (24 atoms, 72 k-points, 5×5×5 k-mesh for the density and further k-points of its own for the field's response, spin-polarised): 31 min on 32 vCPUs (Intel Xeon).", "PBEsol+U relaxation (24 atoms, 40 k-points, spin-polarised, 5 steps): 47 s on 16 vCPUs (Intel Xeon).", "Together these used 275 vCPU-hours."]}}